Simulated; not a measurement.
{"formula": "Y8In2Ga", "space_group": "C2/m", "property": "plasma frequency and Fermi velocity", "method": {"name": "r²SCAN", "program": "The DFT code and BoltzTraP2 26.3.1", "known_error": "In our tests on 28 metals, its plasma frequencies missed the measured ones by 13% in the median and were mostly too high, most of all in the magnets Fe and FeSn, at 1.7 and 2.6 times the measured."}, "notes": ["BoltzTraP2 interpolated the bands from 1332 irreducible k-points. The sums over the Fermi surface are at 300 K, without spin–orbit coupling. The plasma frequency is Drude's, unscreened. All electrons are taken to have one mean free path λ, which isn't calculated. Correlations that make electrons heavier are left out.", "These are the figures of the magnetic order that is given, and can change much with that order."], "caution": "The crystal's structure or ground state is in some doubt; see the notes after the results.", "structure": {"cell": {"a": 19.11, "b": 5.175, "c": 6.765, "beta": 106.86}, "sites": [["Y", "4i", 0.0907, 0, 0.4574], ["Y", "4i", 0.1536, 0, 0.9869], ["Y", "4i", 0.2885, 0, 0.6844], ["Y", "4i", 0.4812, 0, 0.2202], ["In", "4i", 0.3218, 0, 0.2573], ["Ga", "2a", 0, 0, 0]], "relaxed_in": "r²SCAN", "starting_structure": "a calculated one from the Alexandria database"}, "values": {"plasma_frequency_eV": 1.53, "rms_fermi_velocity_1e5_m_per_s": 1.7, "resistivity_times_mean_free_path_1e-16_ohm_m2": 40.2, "lowest_plasma_frequency_eV": 1.34, "highest_plasma_frequency_eV": 1.62, "resistivity_times_mean_free_path_along_best_axis_1e-16_ohm_m2": 35.5, "resistivity_times_mean_free_path_along_worst_axis_1e-16_ohm_m2": 48.6, "spin_polarisation_of_current_percent": -3}, "ground_state": {"method": "r²SCAN", "program": "dft", "energy_above_hull_meV_per_atom": 78, "magnetic_order": "ferromagnetic", "kind_of_order_is_decided_in_this_method": false}, "notes_on_the_results": {"notes": ["The plasma frequency is 1.62 eV along b, 1.61 at 5° from the normal to the bc plane and 1.34 at 5° from c, with a root mean square of 1.53.", "The resistivity times λ is 35.5 × 10⁻¹⁶ Ω m² along b, 38.6 at 3° from the normal to the bc plane and 48.6 at 3° from c, with a harmonic mean of 40.2.", "The mean plasma frequency is 1.07 eV for the majority spin and 1.10 eV for the minority spin, which add in squares. In these sums the two spins have 0.43 and 0.47 states per eV and atom, with root-mean-square velocities of 1.71 and 1.70 × 10⁵ m/s. With one relaxation time, the current's spin polarisation is 3%, in favour of the minority spin.", "The remaining notes are on the crystal's structure and ground state.", "The magnetic order is undecided, since the lowest states are too close to rank with confidence. DFT often gives a metal weak moments that the real one lacks, so this one's may not be real."]}, "run_times": {"this_property": ["r²SCAN single point with band energies, 8 runs (11 atoms, 288 k-points, spin-polarised): from 52 s (bands at 320 k-points) to 2.3 min (bands at 222 k-points) on 16 vCPUs, summing to 11 min.", "BoltzTraP2, band interpolation and Boltzmann transport, 4 runs (11 atoms): from 4 s (14 bands, 70 irreducible k-points) to 10 s (15 bands, 1,332 irreducible k-points) on 4 vCPUs (Intel Xeon), summing to 23 s.", "Together these used 2.9 vCPU-hours."]}}